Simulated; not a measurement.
{"formula": "RbGeON", "space_group": "Pca2_1", "property": "band gap", "method": {"name": "HSE06, without phonons or spin–orbit coupling, but for the values that name the coupling", "program": "dft", "known_error": "In our tests on crystals other than halides to which it gave 4 to 6 eV, HSE06 missed 14 measured band gaps by 0.4 eV on average, nearly always too narrow, and 28 edges of absorption by as much, either way."}, "notes": ["HSE06's band edges were sought on its k-mesh, at points where the ground state's bands lie at or near their edges, and where its own levels pointed to a narrower gap. So a place that symmetry doesn't fix is usually taken from those bands, and is only rough.", "Coordinates of k are in the reciprocal axes of the conventional cell.", "The remaining notes are on the crystal's structure and ground state.", "One of its competing phases is an azide, and r²SCAN makes azides too stable beside N₂. So an azide can seem stable though the real one would release energy by giving off N₂."], "structure": {"cell": {"a": 5.851, "b": 8.343, "c": 5.311}, "sites": [["Rb", "4a", 0.0499, 0.1411, 0], ["Ge", "4a", 0.0966, 0.588, 0.0226], ["O", "4a", 0.0489, 0.7927, 0.9984], ["N", "4a", 0.1317, 0.5287, 0.3611]], "relaxed_in": "r²SCAN", "starting_structure": "a guess, made by putting other elements into another crystal's structure, and relaxing or resizing it with learned potentials"}, "values": {"band_gap_eV": 4.3, "gap_type": "indirect, but nearly direct", "valence_top_at": "near k = (0.08, 0, 0)", "conduction_bottom_at": "Γ", "least_direct_gap_eV": 4.31, "least_direct_gap_at": "Γ", "band_gap_with_spin_orbit_eV": 4.3}, "ground_state": {"method": "r²SCAN", "program": "dft", "energy_above_hull_meV_per_atom": 0, "band_gap_eV": 3.32, "magnetic_order": "none"}, "notes_on_the_results": {"notes": ["At their nearest, the two edges' k-points lie 0.08 Å⁻¹ apart.", "Spin–orbit coupling doesn't change the gap in r²SCAN on this structure, and so is taken not to change HSE06's."]}, "run_times": {"this_property": ["HSE06 single point with band energies (16 atoms, 24 k-points, bands at 4 k-points): 17 s on 16 vCPUs (AMD EPYC).", "r²SCAN+SOC single point with band energies (16 atoms, 36 k-points, with a search for the band edges over many further k-points): 42 s on 16 vCPUs (AMD EPYC).", "Together these used 16 vCPU-minutes.", "Of these, the runs added for a study of the band edges with spin–orbit coupling (methods run: r²SCAN+SOC) used 11 vCPU-minutes.", "A calculation may also rest on runs that weren't added for it."]}}